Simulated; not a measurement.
{"series": "N atoms through openings in monolayer h-BN", "what_changes": "the opening", "about": "These values are gathered from the members' own records, and the series may have further members that aren't given here. A pair of members is compared in the methods that have both. The methods disagree on it if two put it in opposite orders, each by more than any stated margin, and it's otherwise too close to tell if one is within that margin. Signs are counted likewise. A percentage is null where the mean size is within the margin. Agreement between methods doesn't show that they're right.", "quantities": [{"quantity": "the barrier for one neutral atom to pass through, from where it lands on the upper face (0 where it falls into the opening; a low one can hide a deep trap, as it leaves out the energy to get away), in eV", "methods_and_checks": ["Plane-wave PAW DFT in VASP 6.6.1, on a neutral, free-standing sheet. r²SCAN+rVV10 (in TaS₂ and NbS₂, rev-vdW-DF2) relaxed the minima and paths, which the learned potential PET-MAD-S 1.6 proposed, and the other functionals are single points at its structures. Energies are static, with no zero-point terms. This kind missed its only measured barrier: r²SCAN+rVV10 gives 4.2 eV for H through flat graphene, four times the 1.0 eV that one lab infers for it (Sun et al., arXiv:1912.09220), perhaps of another process. H's binding to graphene is within 3% of a value inferred from its lifetime on graphite, and Si's bond in graphene's vacancy within 4% of its imaged length. Six of seven observed sites or moments are right. The exception is H on h-BN, which is seen on B in a thin film, and here rests unbonded. Nothing is checked for the chalcogenides, or for a barrier at a defect. The search can miss a lower path or minimum. Two random cases that were searched again, harder and from another seed, gave the same within 1 meV, which is too few to say how often. The cell's size is still untested for atoms. The other functionals are at the main one's lattice constant, so part of their spread is strain. In graphene and h-BN, RPBE gains about 0.8 eV for each Å by which the sheet's bonds lengthen in all, which can be most of a low barrier, and rev-vdW-DF2 a third of that. "], "members": [{"member": "a 21.8° tilt boundary of pentagons and heptagons, with B–B bonds", "note": "In r²SCAN+rVV10 the top lies 1.5 eV under the free atom, so the barrier and any rate are only those of moving between two bound sites, and not of getting free. In r²SCAN+rVV10 the opening holds the atom 4.3 eV more tightly than the perfect sheet's face does, so getting away costs more than passing. The guest is one of the sheet's own elements, so it can fill an empty site, or change places with one of the sheet's atoms. Only its own passage was searched, and such an exchange may be far easier, so no rate is given.", "r²SCAN+rVV10": 2.98, "HSE06+D3(BJ)": 3.0, "rev-vdW-DF2": 2.83, "RPBE+D3(0)": 2.95}, {"member": "a Stone–Wales defect", "note": "In the atom's deepest minimum every ring of the sheet is a hexagon again, with one atom left over, which needn't be the guest, so the defect is gone. The lowest path that was found goes by way of that healed sheet, so its top is no barrier for passing through the defect, and neither that nor a binding energy is given."}, {"member": "no defect", "note": "In r²SCAN+rVV10 the top lies 2.4 eV over the free atom, so a landed atom leaves the sheet more easily than it passes, unless leaving has as high a barrier, which wasn't calculated. The guest is one of the sheet's own elements, so it can fill an empty site, or change places with one of the sheet's atoms. Only its own passage was searched, and such an exchange may be far easier, so no rate is given. On this very path the guest pushes a like atom out of the lower face, and the highest point that was calculated before that lies only 0.6 eV over the landing, in r²SCAN+rVV10 on the quicker settings. So the element probably gets through far more easily than the barrier suggests, which is only that for the same atom to come out.", "r²SCAN+rVV10": 2.54, "HSE06+D3(BJ)": 2.62, "rev-vdW-DF2": 2.28, "RPBE+D3(0)": 2.28}, {"member": "a single B vacancy", "note": "In r²SCAN+rVV10 the top lies 7.4 eV under the free atom, so the barrier and any rate are only those of moving between two bound sites, and not of getting free. In r²SCAN+rVV10 the opening holds the atom 7.9 eV more tightly than the perfect sheet's face does, so getting away costs more than passing. The guest is one of the sheet's own elements, so it can fill an empty site, or change places with one of the sheet's atoms. Only its own passage was searched, and such an exchange may be far easier, so no rate is given.", "r²SCAN+rVV10": 0.73, "HSE06+D3(BJ)": 0.58, "rev-vdW-DF2": 0.67, "RPBE+D3(0)": 0.74}, {"member": "a single B vacancy whose 3 rim atoms are replaced by O", "note": "A trap lies on the path, out of which the atom has to climb about 1.3 eV in r²SCAN+rVV10, more than the barrier from above. The highest hop stays outside the sheet, on one face, so the crossing itself is easier than the barrier. In r²SCAN+rVV10 the top lies 0.9 eV over the free atom, so a landed atom leaves the sheet more easily than it passes, unless leaving has as high a barrier, which wasn't calculated. The top isn't a saddle, but the lowest point nearby at which the states of 1 and 3 μB cross in r²SCAN+rVV10, so this path changes its total spin there, and no rate is given. Only those two were calculated there. Each functional's energy is the mean of the two, with the weights at which r²SCAN+rVV10's forces cancel, and the top's moments, gaps and charge are those of the state of 1 μB. The guest is one of the sheet's own elements, so it can fill an empty site, or change places with one of the sheet's atoms. Only its own passage was searched, and such an exchange may be far easier, so no rate is given.", "r²SCAN+rVV10": 0.97, "HSE06+D3(BJ)": 1.08, "rev-vdW-DF2": 0.66, "RPBE+D3(0)": 0.72}, {"member": "a single N vacancy", "note": "From above the atom relaxes as far as it does from below, so no barrier was found on the way in. What holds it back is the depth of its minimum. In r²SCAN+rVV10 the opening holds the atom 12.5 eV more tightly than the perfect sheet's face does, so getting away costs more than passing. The guest is one of the sheet's own elements, so it can fill an empty site, or change places with one of the sheet's atoms. Only its own passage was searched, and such an exchange may be far easier, so no rate is given.", "r²SCAN+rVV10": 0.0}, {"member": "a divacancy", "note": "In r²SCAN+rVV10 no hump of the path rises 0.02 eV over its highest minimum, so that minimum is given as its top. In r²SCAN+rVV10 the top lies 6.8 eV under the free atom, so the barrier and any rate are only those of moving between two bound sites, and not of getting free. In r²SCAN+rVV10 the opening holds the atom 6.6 eV more tightly than the perfect sheet's face does, so getting away costs more than passing. The guest is one of the sheet's own elements, so it can fill an empty site, or change places with one of the sheet's atoms. Only its own passage was searched, and such an exchange may be far easier, so no rate is given.", "r²SCAN+rVV10": 0.0, "HSE06+D3(BJ)": 0.0, "rev-vdW-DF2": 0.0, "RPBE+D3(0)": 0.0}, {"member": "a four-atom hole (one B and its three neighbours)", "note": "In r²SCAN+rVV10 the top lies 6.5 eV under the free atom, so the barrier and any rate are only those of moving between two bound sites, and not of getting free. In r²SCAN+rVV10 the opening holds the atom 6.3 eV more tightly than the perfect sheet's face does, so getting away costs more than passing. The guest is one of the sheet's own elements, so it can fill an empty site, or change places with one of the sheet's atoms. Only its own passage was searched, and such an exchange may be far easier, so no rate is given. At the top the sheet's bonds are 0.07 Å shorter in all than at the landing. By a fit across our cases, that alone raises RPBE+D3(0)'s value by about 0.1 eV, as the sheet isn't at its own lattice constant, so the spread here isn't that of the fully relaxed methods.", "r²SCAN+rVV10": 0.01, "HSE06+D3(BJ)": 0.0, "rev-vdW-DF2": 0.03, "RPBE+D3(0)": 0.06}, {"member": "a four-atom hole (one N and its three neighbours)", "note": "From above the atom relaxes as far as it does from below, so no barrier was found on the way in. What holds it back is the depth of its minimum. Another drop stopped further out, at a height of 2.4 Å and 7.3 eV higher in r²SCAN+rVV10, and the hop in from there wasn't climbed. In r²SCAN+rVV10 the opening holds the atom 7.3 eV more tightly than the perfect sheet's face does, so getting away costs more than passing. The guest is one of the sheet's own elements, so it can fill an empty site, or change places with one of the sheet's atoms. Only its own passage was searched, and such an exchange may be far easier, so no rate is given.", "r²SCAN+rVV10": 0.0}, {"member": "a four-atom hole (one N and its three neighbours) whose 6 rim atoms are replaced by O", "note": "In r²SCAN+rVV10 the top lies 0.4 eV over the free atom, so a landed atom leaves the sheet more easily than it passes, unless leaving has as high a barrier, which wasn't calculated. The guest is one of the sheet's own elements, so it can fill an empty site, or change places with one of the sheet's atoms. Only its own passage was searched, and such an exchange may be far easier, so no rate is given. At the top the sheet's bonds are 0.12 Å shorter in all than at the landing. By a fit across our cases, that alone raises RPBE+D3(0)'s value by about 0.1 eV, as the sheet isn't at its own lattice constant, so the spread here isn't that of the fully relaxed methods.", "r²SCAN+rVV10": 0.48, "HSE06+D3(BJ)": 0.55, "rev-vdW-DF2": 0.54, "RPBE+D3(0)": 0.7}, {"member": "a four-atom hole (one N and its three neighbours) whose 6 rim atoms each carry one H", "note": "From above the atom relaxes as far as it does from below, so no barrier was found on the way in. What holds it back is the depth of its minimum. Another drop stopped further out, at a height of 2.5 Å and 1.4 eV higher in r²SCAN+rVV10, and the hop in from there wasn't climbed. In r²SCAN+rVV10 the opening holds the atom 1.3 eV more tightly than the perfect sheet's face does, so getting away costs more than passing. The guest is one of the sheet's own elements, so it can fill an empty site, or change places with one of the sheet's atoms. Only its own passage was searched, and such an exchange may be far easier, so no rate is given.", "r²SCAN+rVV10": 0.0}, {"member": "a six-atom hole (one ring)", "note": "From above the atom relaxes as far as it does from below, so no barrier was found on the way in. What holds it back is the depth of its minimum. In r²SCAN+rVV10 the opening holds the atom 4.4 eV more tightly than the perfect sheet's face does, so getting away costs more than passing. The guest is one of the sheet's own elements, so it can fill an empty site, or change places with one of the sheet's atoms. Only its own passage was searched, and such an exchange may be far easier, so no rate is given.", "r²SCAN+rVV10": 0.0}, {"member": "a six-atom hole (one ring) whose 6 rim atoms each carry one H", "note": "There is no barrier to give, as no path gave a reliable top. The guest is one of the sheet's own elements, so it can fill an empty site, or change places with one of the sheet's atoms. Only its own passage was searched, and such an exchange may be far easier, so no rate is given."}], "agreement": {"margin": 0.1, "all methods": {"on_each_member's_sign": {"agree": 5, "disagree": 0, "too_close_to_tell": 2}, "on_each_pair's_order": {"agree": 17, "disagree": 0, "too_close_to_tell": 4}}, "HSE06+D3(BJ) against r²SCAN+rVV10": {"on_each_member's_sign": {"agree": 5, "disagree": 0, "too_close_to_tell": 2}, "on_each_pair's_order": {"agree": 19, "disagree": 0, "too_close_to_tell": 2}, "mean_difference": 0.0171, "mean_absolute_difference_as_percent_of_the_mean_size": 5.7, "mean_absolute_difference_in_changes_between_members_as_percent_of_their_mean_size": 7.1}, "rev-vdW-DF2 against r²SCAN+rVV10": {"on_each_member's_sign": {"agree": 5, "disagree": 0, "too_close_to_tell": 2}, "on_each_pair's_order": {"agree": 19, "disagree": 0, "too_close_to_tell": 2}, "mean_difference": -0.1, "mean_absolute_difference_as_percent_of_the_mean_size": 11.2, "mean_absolute_difference_in_changes_between_members_as_percent_of_their_mean_size": 12.6}, "RPBE+D3(0) against r²SCAN+rVV10": {"on_each_member's_sign": {"agree": 5, "disagree": 0, "too_close_to_tell": 2}, "on_each_pair's_order": {"agree": 17, "disagree": 0, "too_close_to_tell": 4}, "mean_difference": -0.0371, "mean_absolute_difference_as_percent_of_the_mean_size": 10.6, "mean_absolute_difference_in_changes_between_members_as_percent_of_their_mean_size": 14.4}}}, {"quantity": "the atom's binding energy in the deepest minimum that was found at the opening with the sheet's atoms in their places, from the free atom (positive where it binds), in eV", "methods_and_checks": ["Plane-wave PAW DFT in VASP 6.6.1, on a neutral, free-standing sheet. r²SCAN+rVV10 (in TaS₂ and NbS₂, rev-vdW-DF2) relaxed the minima and paths, which the learned potential PET-MAD-S 1.6 proposed, and the other functionals are single points at its structures. Energies are static, with no zero-point terms. This kind missed its only measured barrier: r²SCAN+rVV10 gives 4.2 eV for H through flat graphene, four times the 1.0 eV that one lab infers for it (Sun et al., arXiv:1912.09220), perhaps of another process. H's binding to graphene is within 3% of a value inferred from its lifetime on graphite, and Si's bond in graphene's vacancy within 4% of its imaged length. Six of seven observed sites or moments are right. The exception is H on h-BN, which is seen on B in a thin film, and here rests unbonded. Nothing is checked for the chalcogenides, or for a barrier at a defect. The search can miss a lower path or minimum. Two random cases that were searched again, harder and from another seed, gave the same within 1 meV, which is too few to say how often. The cell's size is still untested for atoms. The other functionals are at the main one's lattice constant, so part of their spread is strain. In graphene and h-BN, RPBE gains about 0.8 eV for each Å by which the sheet's bonds lengthen in all, which can be most of a low barrier, and rev-vdW-DF2 a third of that. "], "members": [{"member": "a 21.8° tilt boundary of pentagons and heptagons, with B–B bonds", "r²SCAN+rVV10": 4.52, "HSE06+D3(BJ)": 4.45, "rev-vdW-DF2": 4.66, "RPBE+D3(0)": 4.54}, {"member": "no defect", "r²SCAN+rVV10": 0.18, "HSE06+D3(BJ)": 0.2, "rev-vdW-DF2": 0.52, "RPBE+D3(0)": 0.42}, {"member": "a single B vacancy", "r²SCAN+rVV10": 8.09, "HSE06+D3(BJ)": 8.6, "rev-vdW-DF2": 8.89, "RPBE+D3(0)": 8.37}, {"member": "a single B vacancy whose 3 rim atoms are replaced by O", "note": "In r²SCAN+rVV10 a minimum with an atom of the sheet out of its place lies 0.56 eV deeper.", "r²SCAN+rVV10": 0.43, "HSE06+D3(BJ)": 0.43, "rev-vdW-DF2": 0.81, "RPBE+D3(0)": 0.77}, {"member": "a single N vacancy", "r²SCAN+rVV10": 12.73, "HSE06+D3(BJ)": 13.06, "rev-vdW-DF2": 12.7, "RPBE+D3(0)": 12.12}, {"member": "a divacancy", "r²SCAN+rVV10": 6.8, "HSE06+D3(BJ)": 6.77, "rev-vdW-DF2": 6.29, "RPBE+D3(0)": 5.95}, {"member": "a four-atom hole (one B and its three neighbours)", "r²SCAN+rVV10": 6.48, "HSE06+D3(BJ)": 6.52, "rev-vdW-DF2": 6.4, "RPBE+D3(0)": 6.03}, {"member": "a four-atom hole (one N and its three neighbours)", "r²SCAN+rVV10": 7.51, "HSE06+D3(BJ)": 7.35, "rev-vdW-DF2": 7.33, "RPBE+D3(0)": 6.91}, {"member": "a four-atom hole (one N and its three neighbours) whose 6 rim atoms are replaced by O", "note": "In r²SCAN+rVV10 a minimum with an atom of the sheet out of its place lies 0.93 eV deeper.", "r²SCAN+rVV10": 0.11, "HSE06+D3(BJ)": 0.08, "rev-vdW-DF2": 0.11, "RPBE+D3(0)": 0.08}, {"member": "a four-atom hole (one N and its three neighbours) whose 6 rim atoms each carry one H", "note": "In r²SCAN+rVV10 a minimum with an atom of the sheet out of its place lies 0.89 eV deeper.", "r²SCAN+rVV10": 1.52, "HSE06+D3(BJ)": 1.58, "rev-vdW-DF2": 1.99, "RPBE+D3(0)": 1.85}, {"member": "a six-atom hole (one ring)", "r²SCAN+rVV10": 4.63, "HSE06+D3(BJ)": 4.73, "rev-vdW-DF2": 5.12, "RPBE+D3(0)": 4.92}, {"member": "a six-atom hole (one ring) whose 6 rim atoms each carry one H", "note": "In r²SCAN+rVV10 a minimum with an atom of the sheet out of its place lies 3.08 eV deeper.", "r²SCAN+rVV10": 0.72, "HSE06+D3(BJ)": 0.73, "rev-vdW-DF2": 1.06, "RPBE+D3(0)": 1.0}], "agreement": {"margin": 0.1, "all methods": {"on_each_member's_sign": {"agree": 11, "disagree": 0, "too_close_to_tell": 1}, "on_each_pair's_order": {"agree": 64, "disagree": 1, "too_close_to_tell": 1}}, "HSE06+D3(BJ) against r²SCAN+rVV10": {"on_each_member's_sign": {"agree": 11, "disagree": 0, "too_close_to_tell": 1}, "on_each_pair's_order": {"agree": 65, "disagree": 0, "too_close_to_tell": 1}, "mean_difference": 0.065, "mean_absolute_difference_as_percent_of_the_mean_size": 2.5, "mean_absolute_difference_in_changes_between_members_as_percent_of_their_mean_size": 4.1}, "rev-vdW-DF2 against r²SCAN+rVV10": {"on_each_member's_sign": {"agree": 12, "disagree": 0}, "on_each_pair's_order": {"agree": 64, "disagree": 1, "too_close_to_tell": 1}, "mean_difference": 0.18, "mean_absolute_difference_as_percent_of_the_mean_size": 7.0, "mean_absolute_difference_in_changes_between_members_as_percent_of_their_mean_size": 9.0}, "RPBE+D3(0) against r²SCAN+rVV10": {"on_each_member's_sign": {"agree": 11, "disagree": 0, "too_close_to_tell": 1}, "on_each_pair's_order": {"agree": 64, "disagree": 0, "too_close_to_tell": 2}, "mean_difference": -0.0633, "mean_absolute_difference_as_percent_of_the_mean_size": 8.0, "mean_absolute_difference_in_changes_between_members_as_percent_of_their_mean_size": 10.7}}}]}